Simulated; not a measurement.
{"formula": "La2Ir5B4", "space_group": "Fmmm", "property": "Bader charges", "method": {"name": "r²SCAN, with Bader's analysis of the density", "program": "our DFT code", "known_error": "In our tests on over 100 crystals, our DFT code's and VASP's mean charges of an element differed by 0.01 e in the median, and by about 0.3 e at most, in perchlorates, where our DFT code's match a calculation with all the electrons."}, "notes": ["Sites are numbered by element in the order of the structure's list, and are given only where an element's atoms differ by 0.05 e or more.", "A Bader charge is not an oxidation state: in a salt it's usually smaller, and in an alloy it also counts how the atoms share the space.", "Our own script averages the atoms' charges, and gives any maximum of the density on a bond between two like atoms of a non-metal or metalloid to those atoms.", "Electrons between the atoms, as in an electride, count as an atom's unless the density has a maximum there.", "The values leave out spin–orbit coupling."], "values": {"mean_charges_e": {"La": 1.6, "Ir": -0.65, "B": 0.01}, "charges_of_unlike_sites_e": {"Ir1": -0.76, "Ir2": -0.49, "Ir3": -0.75}, "mean_basin_volumes_Å3": {"La": 19.1, "Ir": 17.9, "B": 7.9}}, "structure": {"cell": {"a": 5.558, "b": 10.099, "c": 11.354}, "sites": [["La", "8i", 0, 0, 0.3585], ["Ir", "4a", 0, 0, 0], ["Ir", "8e", 0.25, 0.25, 0], ["Ir", "8f", 0.25, 0.25, 0.25], ["B", "16m", 0, 0.1615, 0.1299]], "relaxed_in": "r²SCAN", "starting_structure": "a calculated one, made by putting other elements into a structure from the Materials Project or the Crystallography Open Database and relaxing it with the learned potential PET-OMat"}, "ground_state": {"method": "r²SCAN", "program": "our DFT code", "energy_above_hull_meV_per_atom": 0, "magnetic_order": "none"}, "run_times": {"this_property": ["Our DFT code, r²SCAN single point with Bader charges (11 atoms, 640 k-points): 18 s on 16 vCPUs (AMD EPYC)."]}}